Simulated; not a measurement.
{"formula": "Sb4Te3", "space_group": "R-3m", "property": "surface energy and work function", "of": {"face": "(1 0 -1 7)", "termination": "SbTe, with Sb2Te at 0.16 Å beneath it as cut"}, "method": {"name": "r²SCAN+rVV10 on a slab", "program": "dft", "known_error": "In our r²SCAN tests, work functions were 0.2 eV too low on average and up to 0.7 (37 faces of 16 crystals), and five elements' mean surface energies within 21% of measurement; compounds' are untested."}, "notes": ["The surface stress is rough: in our test on one face of a metal, it went from 0.8 to 1.9 N/m with the mesh and the thickness.", "Layers, chains or molecules can stay where the learned potential left them, with forces under the limit, so the outer atoms' moves are unsure.", "The cut breaks 5.6 Sb–Te (3.01 to 3.17 Å) and 1.4 Sb–Sb (2.92 Å) bonds per nm², besides 2.8 Sb–Te (3.60 Å) contacts, for the two new faces together.", "The slab is bare and stoichiometric. A learned potential (PET-OMat) chose its cut and starting positions, from which r²SCAN+rVV10 relaxed it. A reconstruction may have been missed, and no other thickness was tried.", "The values leave out spin–orbit coupling.", "The remaining notes are on the crystal's structure and ground state.", "The ground state's two gaps alone don't show whether spin–orbit coupling has inverted the bands."], "caution": "The crystal's structure or ground state is in some doubt; see the notes after the results.", "structure": {"cell": {"a": 4.304, "c": 42.137}, "sites": [["Sb", "6c", 0, 0, 0.1485], ["Sb", "6c", 0, 0, 0.2868], ["Te", "3a", 0, 0, 0], ["Te", "6c", 0, 0, 0.4201]], "relaxed_in": "r²SCAN+rVV10", "starting_structure": "a calculated one from the Materials Cloud three-dimensional crystals database, as copied in the data set Massive Atomic Diversity", "slab": {"atoms": 28, "thickness_A": 12.7, "surface_cell": {"a": 4.3, "b": 16.66, "gamma": 97.4}}}, "values": {"surface_energy_J_per_m2": 0.38, "work_function_eV": 4.26, "tensile_surface_stress_averaged_over_directions_N_per_m": 0.0, "outer_atoms_move_out_from_slab_middle_A": {"Sb": -0.48, "Te": 0.09}}, "ground_state": {"method": "r²SCAN+rVV10", "program": "dft", "energy_above_hull_meV_per_atom": 6, "magnetic_order": "none"}, "notes_on_the_results": {"notes": ["The remaining notes are on the crystal's structure and ground state.", "The ground state's bands, in r²SCAN+rVV10, touch or overlap only slightly, and that functional can close a real gap."]}, "run_times": {"this_property": ["The learned potential PET-OMat, first guess at the structure, which DFT may not use (7 atoms): 8 s on 4 vCPUs (AMD EPYC).", "The learned potential PET-OMat, screening and relaxations of candidate slabs, 3 runs (at most 128 atoms): from 37 s (1 face) to 2.7 min (15 faces) on 16 vCPUs, summing to 4.5 min.", "r²SCAN+rVV10 relaxation in a fixed cell, 3 runs (cell with vacuum): from 52 s (7 atoms, 81 k-points, 5 steps) to 7.1 min (28 atoms, 27 k-points, 7 steps) on 16 vCPUs, summing to 15 min.", "r²SCAN+rVV10 single point (7 atoms, 169 k-points, cell with vacuum): 39 s on 4 vCPUs (AMD EPYC).", "r²SCAN+rVV10 single point, 5 runs: from 19 s (7 atoms, 845 k-points) to 3.5 min (28 atoms, 52 k-points, cell with vacuum) on 16 vCPUs, summing to 7.0 min.", "r²SCAN+rVV10 single point with band energies (7 atoms, 169 k-points, bands at 16 k-points, cell with vacuum): 48 s on 4 vCPUs (AMD EPYC).", "Together these used 7.0 vCPU-hours.", "These runs were for 3 cuts of its faces together."]}}